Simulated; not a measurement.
{"formula": "Rb2LuSi4O10F", "space_group": "P2_1/m", "property": "orbital make-up of the electronic states", "method": {"name": "r²SCAN, with Löwdin's projections of the states", "program": "our DFT code", "known_error": "In our tests on 61 crystals, our DFT code and VASP agreed within 0.05 eV on a centre and 1 point on a share nine times in ten, but another choice of orbitals often changes a share by 10 to 60% of itself, and typically moves a centre by 0.1 eV, or by 0.3 for an early metal's d and 0.7 for a metal's p."}, "notes": ["Our DFT code projects the states on free atoms' orbitals, made orthogonal by Löwdin's method, and our own script averages over energy, so counts and shares are approximate.", "A shell's centre is the mean energy of the middle 80% of its filled states, over all its element's atoms, and its marks are the means around their 10% and 90% points. Its count includes its share of the bonds, so a formally empty shell has one too.", "What a shell has below the lowest energy that is counted, as in the 2s bands of N, O and F, is left out, so its count can be short.", "Energies are from the valence-band top, and states are counted down to −12 eV, or −17 for Rb 4p. A shell may have gaps between its marks, so its centre is a mean and needn't be a level. Weight in a distant band can pull a mark far out, and the centre too.", "The shares of the highest filled and the lowest empty state are means over any states that are degenerate with them. Those within 0.3 eV can differ, since a flatter band nearby can outweigh that state.", "The d shell of Lu is wide enough to take in part of the neighbours' states, so its weight in the filled states can be too high.", "r²SCAN puts Lu's filled 4f levels too high, so their centre is too shallow, and their share of the highest filled states can be too high.", "These states are calculated without spin–orbit coupling, which would split Lu 4f and Rb 4p.", "The remaining notes are on the crystal's structure and ground state.", "The gap in r²SCAN is typically 20 to 30% too narrow, by our tests."], "caution": "Some of these results are doubtful; see the notes after them.", "values": {"filled_shells": {"Rb 4p": {"electrons_per_atom": 6.0, "centre_eV": -8.32, "lower_mark_eV": -8.5, "upper_mark_eV": -8.0}, "Lu 5d": {"electrons_per_atom": 1.1, "centre_eV": -2.72, "lower_mark_eV": -4.7, "upper_mark_eV": -0.7}, "Lu 4f": {"electrons_per_atom": 14.0, "centre_eV": -0.86, "lower_mark_eV": -1.3, "upper_mark_eV": -0.3}, "Si 3p": {"electrons_per_atom": 0.9, "centre_eV": -4.55, "lower_mark_eV": -7.5, "upper_mark_eV": -1.6}, "O 2p": {"electrons_per_atom": 5.2, "centre_eV": -2.57, "lower_mark_eV": -6.5, "upper_mark_eV": -0.4}, "F 2p": {"electrons_per_atom": 5.6, "centre_eV": -3.17, "lower_mark_eV": -4.2, "upper_mark_eV": -2.1}}, "shares_within_0.3_eV_of_the_valence_band_top_percent": {"O 2p": 72, "Lu 4f": 23, "Si 3p": 1, "F 2p": 1, "the rest": 2}, "shares_within_0.3_eV_of_the_conduction_band_bottom_percent": {"O 2p": 2, "Si 3p": 1, "the rest": 97}, "shares_of_the_highest_filled_state_percent": {"O 2p": 74, "Lu 4f": 22, "Si 3p": 1, "F 2p": 1, "the rest": 2}, "shares_of_the_lowest_empty_state_percent": {"O 2p": 1, "the rest": 99}}, "structure": {"cell": {"a": 11.683, "b": 8.537, "c": 11.854, "beta": 111.74}, "sites": [["Rb", "2e", 0.0021, 0.25, 0.4698], ["Rb", "2e", 0.0827, 0.25, 0.08], ["Rb", "2e", 0.4641, 0.25, 0.0302], ["Rb", "2e", 0.5551, 0.25, 0.4487], ["Lu", "4f", 0.2938, 0.0034, 0.7098], ["Si", "4f", 0.0172, 0.0688, 0.7542], ["Si", "4f", 0.224, 0.5675, 0.9638], ["Si", "4f", 0.2448, 0.0669, 0.3835], ["Si", "4f", 0.3866, 0.5625, 0.2281], ["O", "2e", 0.2775, 0.25, 0.3664], ["O", "2e", 0.5975, 0.25, 0.7836], ["O", "2e", 0.8183, 0.25, 0.0363], ["O", "2e", 0.9704, 0.25, 0.7466], ["O", "4f", 0.094, 0.0293, 0.8987], ["O", "4f", 0.096, 0.0335, 0.6734], ["O", "4f", 0.1054, 0.0419, 0.2831], ["O", "4f", 0.2563, 0.0239, 0.5166], ["O", "4f", 0.2734, 0.5039, 0.1044], ["O", "4f", 0.3204, 0.5394, 0.9011], ["O", "4f", 0.3418, 0.5345, 0.3424], ["O", "4f", 0.4903, 0.53, 0.7533], ["F", "2e", 0.3212, 0.25, 0.7498], ["F", "2e", 0.732, 0.25, 0.3228]], "relaxed_in": "r²SCAN", "starting_structure": "a measured one from the Crystallography Open Database"}, "ground_state": {"method": "r²SCAN", "program": "our DFT code", "energy_above_hull_meV_per_atom": 0, "magnetic_order": "none"}, "notes_on_the_results": {"notes": ["The highest energy at which Rb 4p holds most of the states is −8.00 eV, with no empty range between that and the next filled states.", "The rest of the states lies in shells that aren't named, such as most elements' outer s, or in no orbital, as between the atoms. At the conduction-band bottom it is so large that the named shells are a poor description. Most metals' empty p shells aren't projected on, so their neighbours' counts and shares take in part of that weight."]}, "run_times": {"this_property": ["Our DFT code, r²SCAN single point with density of states (72 atoms, 3×3×3 k-mesh, 175-point k-mesh for the density of states): 5.7 min on 16 vCPUs (AMD EPYC)."]}}